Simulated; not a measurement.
{"material": "amorphous SiO₂/largely crystalline HfO₂ with an oxide layer of 75% Zr and 25% Ti", "family": "dipole layers between amorphous silica and largely crystalline hafnia", "design": {"dopant": "Zr", "codopant": "Ti", "share": 25}, "added_cations_1e14_per_cm2": {"Ti": 1.81, "Zr": 5.44}, "method": "Learned potentials made this structure. NEP89 quenched the two films, and PET-MAD relaxed them, and then, with every mass set to 25 u, melted the middle of the stack at 5000 K, held it at 3200 K for 4.5 ps, cooled it to 1400 K in 9 ps and then to 100 K, and relaxed it. r²SCAN at 500 eV (PAW, Γ point, dipole correction) then relaxed it for up to 12 steps, towards 0.12 eV/Å. Atoms tagged 0 stayed where the potentials put them, and those tagged 2 moved as one body. The undoped stacks' and crystalline oxides' values were calculated beforehand in the DFT code, with the same PAW files. A threshold shift is the vacuum step of a blank, which is the same stack with a layer of HfO₂, less this stack's.", "check_against_measurements": "This method missed its check: for six elements, differences between mean shifts were 0.32 V off, where 0.25 was allowed and predicting no change gives 0.44. That supports a large change's direction, and not its size. The other quantities are unchecked. Measured with Ti alone, in other stacks: about +0.25 V for 1 nm of its oxide (Maeng et al., Applied Physics Letters 96, 082905, 2010). No measured shift was compared for Zr.", "limits": "There is no silicon channel, gate metal or fixed charge, and the layer was put at the interface by hand. The potentials have no explicit long-range electrostatics. PET-MAD's energies favour large dipoles more than r²SCAN's do, so it probably exaggerates differences between layers. The slab's free faces can set its gap. The melt's height is fixed by an assumed volume for each oxide, which the added thickness mostly repeats.", "note": "This is one small glass. Its step scatters from glass to glass by 0.6 to 1.2 V, depending on the layer, so only the mean of many is a prediction. A state's shares are as the DFT code divides it among the atoms, and another division would give other shares.", "zero_of_the_shifts": "The blank only adds HfO₂ to HfO₂, which should shift nothing, yet its vacuum step lies 0.26 ± 0.05 V from that of the stack with no layer, for an unknown cause. So the zero of these shifts is unsure by about that much, and those from the blank were mostly more negative than the measured ones. This layer's mean shift is negative from the blank and positive from the stack with no layer, so the calculation doesn't show which way it moves a threshold.", "threshold_shift_of_all_cells_V": {"mean": -0.047, "standard_error": 0.061, "cells": 127, "mean_from_the_stack_with_no_layer": 0.218}, "r2SCAN": {"vacuum_step_hafnia_less_silica_eV": -1.263, "slab_gap_eV": 3.275, "highest_filled_state_shares": {"O": 0.95, "Si": 0.0, "Hf": 0.05, "Zr": 0.0, "Ti": 0.0}, "lowest_empty_state_shares": {"O": 0.2, "Si": 0.01, "Hf": 0.04, "Zr": 0.01, "Ti": 0.74}, "threshold_shift_V": -0.427, "largest_force_left_eV_per_angstrom": 0.065, "dopants": {"Ti": {"effective_coordination_number": 4.2, "oxygen_bond_angstrom": 1.859, "share_of_its_oxygens_on_Si": 0.56, "share_of_its_oxygens_on_Hf": 0.44}, "Zr": {"effective_coordination_number": 5.26, "oxygen_bond_angstrom": 2.065, "share_of_its_oxygens_on_Si": 0.27, "share_of_its_oxygens_on_Hf": 0.65}}, "Si_O_Si_bridges": 41, "oxygens_on_one_Si": 14, "O_O_bonds": 0}, "structure_from_the_learned_potentials": {"cell_angstrom": [10.5, 10.5, 29.0], "elements": "O O O O O O O O O Si O O Si Si O Si Si Si O O O O O O O Si O O O O O Si O O O O O O O O O O Si Si Si O Si O O O Si O O O Si Si O O Si Si Si O Si O Si Si O O Si O Si Si O Hf O O O O O O O Hf Hf O O O Hf Hf O Hf O O O Hf Hf O Hf O O O Hf O O O O O O Hf O O O O Hf O O Hf O Hf Hf O O O O Hf O Hf O O O O O Hf O Hf Hf O Hf Hf O Hf O Hf O O Zr O O O O O O O O Zr O O Zr Zr O Ti O Zr O O Ti Zr O O", "tags": "100100010010101110101101110110001101111000110010000000101110111110110000222121121221112121122211111112121211212221111122122112111222221221222122111111111111111111111111", "positions_angstrom": [[2.279, 2.605, 10.126], [7.977, 2.748, 6.863], [0.426, 9.484, 7.446], [1.555, 2.481, 12.656], [2.584, 2.646, 5.736], [4.185, 0.449, 6.197], [9.515, 9.741, 5.259], [1.886, 6.014, 9.955], [2.039, 4.202, 7.762], [7.746, 1.691, 8.059], [10.258, 1.906, 10.766], [6.371, 1.012, 7.602], [2.673, 1.174, 9.449], [0.568, 9.525, 5.819], [6.218, 5.066, 13.192], [5.356, 5.312, 9.7], [1.148, 5.804, 11.363], [9.56, 9.828, 8.233], [6.186, 9.342, 10.538], [1.297, 8.131, 5.322], [5.875, 6.718, 10.364], [4.255, 0.737, 9.571], [8.597, 4.931, 5.622], [7.879, 7.728, 11.897], [7.624, 1.938, 9.668], [1.652, 6.178, 14.26], [0.085, 3.268, 6.234], [8.622, 6.194, 10.014], [5.525, 7.891, 12.782], [8.351, 9.051, 7.478], [9.152, 0.88, 8.063], [5.559, 10.349, 6.855], [2.058, 5.864, 12.715], [10.496, 6.928, 11.568], [2.138, 6.81, 7.498], [1.858, 0.099, 10.367], [9.402, 9.749, 9.861], [5.9, 2.469, 12.597], [7.972, 3.229, 13.972], [9.245, 4.48, 8.206], [2.243, 1.184, 7.888], [7.773, 6.522, 7.573], [8.939, 6.563, 11.52], [2.688, 9.77, 11.521], [9.147, 3.828, 6.697], [1.614, 5.299, 5.439], [5.219, 3.953, 12.526], [8.038, 7.598, 5.236], [1.598, 0.23, 5.486], [6.657, 4.666, 8.833], [1.607, 3.85, 6.244], [4.051, 5.562, 8.756], [10.165, 6.702, 6.602], [6.602, 9.758, 5.715], [7.21, 1.851, 13.408], [1.216, 6.734, 6.162], [2.531, 7.437, 14.86], [3.588, 0.331, 12.416], [4.842, 9.693, 9.65], [2.69, 1.112, 6.319], [7.793, 4.797, 13.634], [1.709, 9.069, 12.585], [6.32, 7.93, 11.372], [3.702, 8.887, 10.541], [1.024, 2.813, 11.174], [8.066, 5.465, 8.753], [4.929, 4.358, 10.985], [8.109, 1.022, 12.335], [8.619, 6.443, 6.2], [5.19, 9.317, 8.087], [2.451, 5.576, 8.51], [8.099, 9.102, 5.866], [5.621, 3.889, 21.946], [4.151, 7.39, 23.334], [2.855, 2.143, 23.709], [5.229, 7.306, 18.267], [5.298, 9.14, 23.759], [1.891, 0.699, 14.784], [9.84, 9.41, 19.028], [8.15, 3.891, 21.756], [0.146, 4.084, 18.679], [6.737, 5.64, 22.237], [1.486, 2.143, 22.234], [6.516, 1.734, 19.907], [6.951, 5.471, 20.02], [2.552, 7.448, 18.265], [1.488, 9.142, 22.232], [8.993, 4.607, 19.867], [0.049, 2.14, 23.76], [4.655, 0.515, 19.575], [2.779, 0.434, 18.784], [2.856, 9.144, 23.706], [2.854, 5.646, 23.708], [4.151, 0.39, 23.336], [5.816, 3.783, 19.148], [4.386, 9.127, 20.064], [2.562, 3.936, 19.603], [1.524, 2.252, 20.195], [1.488, 9.034, 20.162], [8.026, 6.763, 17.281], [6.173, 7.315, 14.54], [2.901, 7.392, 21.749], [7.369, 9.22, 17.824], [5.296, 5.639, 23.759], [10.127, 3.789, 16.176], [8.105, 5.642, 23.713], [5.382, 3.956, 17.268], [6.627, 10.242, 16.275], [0.371, 3.892, 21.947], [5.042, 0.397, 17.541], [0.372, 7.392, 21.946], [0.049, 9.141, 23.759], [9.402, 7.391, 23.339], [0.789, 1.254, 17.485], [4.752, 6.152, 15.577], [3.969, 4.231, 15.932], [2.575, 4.157, 17.539], [0.513, 7.52, 19.167], [4.15, 3.889, 23.337], [8.151, 0.391, 21.755], [0.265, 6.599, 17.247], [8.107, 2.143, 23.714], [8.152, 7.39, 21.755], [0.846, 0.435, 19.453], [4.263, 5.198, 19.713], [6.738, 2.142, 22.239], [1.619, 5.847, 20.107], [9.318, 6.53, 19.598], [2.03, 4.984, 15.317], [2.9, 0.392, 21.75], [5.623, 0.392, 21.947], [9.403, 0.39, 23.338], [0.372, 0.391, 21.943], [1.486, 5.643, 22.233], [3.773, 7.263, 19.822], [5.297, 2.14, 23.764], [6.739, 9.141, 22.236], [8.098, 0.071, 19.262], [5.625, 7.39, 21.946], [9.401, 3.891, 23.341], [8.106, 9.144, 23.712], [7.19, 7.416, 18.884], [2.898, 3.892, 21.753], [0.048, 5.642, 23.762], [9.47, 2.404, 17.565], [0.513, 4.333, 11.194], [0.107, 6.581, 14.438], [5.206, 8.782, 15.66], [4.145, 2.615, 19.502], [8.028, 1.042, 17.303], [6.74, 0.966, 14.66], [3.705, 2.242, 15.631], [7.044, 9.105, 20.184], [9.212, 7.374, 15.779], [7.979, 3.65, 18.513], [4.01, 3.819, 13.612], [3.101, 1.822, 13.6], [1.444, 9.227, 14.62], [7.615, 8.591, 15.125], [8.809, 0.896, 10.631], [9.551, 1.539, 19.467], [3.823, 7.714, 16.651], [10.278, 9.071, 15.561], [8.716, 5.22, 12.403], [0.794, 4.826, 16.976], [2.765, 0.832, 16.809], [2.669, 9.413, 16.368], [7.85, 5.98, 14.744]]}, "structure_after_r2SCAN": {"cell_angstrom": [10.5, 10.5, 29.0], "elements": "O O O O O O O O O Si O O Si Si O Si Si Si O O O O O O O Si O O O O O Si O O O O O O O O O O Si Si Si O Si O O O Si O O O Si Si O O Si Si Si O Si O Si Si O O Si O Si Si O Hf O O O O O O O Hf Hf O O O Hf Hf O Hf O O O Hf Hf O Hf O O O Hf O O O O O O Hf O O O O Hf O O Hf O Hf Hf O O O O Hf O Hf O O O O O Hf O Hf Hf O Hf Hf O Hf O Hf O O Zr O O O O O O O O Zr O O Zr Zr O Ti O Zr O O Ti Zr O O", "tags": "100100010010101110101101110110001101111000110010000000101110111110110000222121121221112121122211111112121211212221111122122112111222221221222122111111111111111111111111", "positions_angstrom": [[2.332, 2.534, 10.164], [7.977, 2.748, 6.863], [0.426, 9.484, 7.446], [1.472, 2.41, 12.653], [2.584, 2.646, 5.736], [4.185, 0.449, 6.197], [9.515, 9.741, 5.259], [1.852, 6.04, 9.924], [2.039, 4.202, 7.762], [7.746, 1.691, 8.059], [10.3, 1.861, 10.652], [6.371, 1.012, 7.602], [2.69, 1.119, 9.443], [0.568, 9.525, 5.819], [6.275, 4.896, 13.083], [5.351, 5.273, 9.676], [1.149, 5.745, 11.328], [9.56, 9.828, 8.233], [6.204, 9.284, 10.534], [1.297, 8.131, 5.322], [5.874, 6.665, 10.339], [4.273, 0.695, 9.586], [8.597, 4.931, 5.622], [7.825, 7.57, 11.964], [7.625, 1.941, 9.661], [1.724, 5.934, 14.176], [0.085, 3.268, 6.234], [8.656, 6.284, 9.946], [5.459, 7.805, 12.726], [8.351, 9.051, 7.478], [9.152, 0.88, 8.063], [5.559, 10.349, 6.855], [2.133, 5.732, 12.616], [10.481, 6.839, 11.621], [2.138, 6.81, 7.498], [1.86, 0.004, 10.296], [9.413, 9.701, 9.847], [6.001, 2.323, 12.451], [8.039, 3.042, 13.865], [9.245, 4.48, 8.206], [2.243, 1.184, 7.888], [7.773, 6.522, 7.573], [8.928, 6.469, 11.494], [2.691, 9.655, 11.432], [9.147, 3.828, 6.697], [1.614, 5.299, 5.439], [5.278, 3.784, 12.404], [8.038, 7.598, 5.236], [1.598, 0.23, 5.486], [6.657, 4.666, 8.833], [1.607, 3.85, 6.244], [4.051, 5.562, 8.756], [10.165, 6.702, 6.602], [6.602, 9.758, 5.715], [7.265, 1.679, 13.303], [1.216, 6.734, 6.162], [2.535, 7.23, 14.773], [3.571, 0.228, 12.329], [4.862, 9.654, 9.646], [2.69, 1.112, 6.319], [7.856, 4.596, 13.502], [1.751, 8.896, 12.48], [6.297, 7.86, 11.354], [3.719, 8.797, 10.46], [1.033, 2.763, 11.15], [8.066, 5.465, 8.753], [4.943, 4.249, 10.895], [8.199, 0.861, 12.259], [8.619, 6.443, 6.2], [5.19, 9.317, 8.087], [2.451, 5.576, 8.51], [8.099, 9.102, 5.866], [5.844, 3.56, 21.748], [4.374, 7.061, 23.136], [3.078, 1.814, 23.511], [5.362, 6.997, 18.074], [5.521, 8.81, 23.561], [1.944, 0.576, 14.737], [10.035, 9.091, 18.848], [8.374, 3.562, 21.558], [0.337, 3.761, 18.492], [6.96, 5.31, 22.039], [1.71, 1.814, 22.036], [6.722, 1.409, 19.73], [7.153, 5.152, 19.828], [2.682, 7.154, 18.029], [1.711, 8.812, 22.034], [9.187, 4.275, 19.672], [0.272, 1.81, 23.562], [4.837, 0.159, 19.43], [2.978, 0.105, 18.634], [3.079, 8.815, 23.508], [3.078, 5.316, 23.51], [4.374, 0.06, 23.138], [6.023, 3.47, 18.949], [4.58, 8.768, 19.867], [2.777, 3.609, 19.413], [1.734, 1.931, 20.004], [1.704, 8.699, 19.971], [8.175, 6.45, 17.152], [6.288, 7.102, 14.365], [3.124, 7.062, 21.551], [7.536, 8.918, 17.648], [5.519, 5.31, 23.561], [10.332, 3.447, 15.992], [8.328, 5.313, 23.515], [5.581, 3.727, 17.083], [6.806, 9.969, 16.108], [0.594, 3.563, 21.749], [5.226, 0.117, 17.386], [0.595, 7.063, 21.748], [0.272, 8.812, 23.561], [9.625, 7.062, 23.141], [0.989, 0.953, 17.349], [4.857, 5.934, 15.384], [4.141, 3.998, 15.787], [2.746, 3.836, 17.355], [0.664, 7.221, 18.979], [4.373, 3.56, 23.139], [8.374, 0.062, 21.557], [0.392, 6.284, 17.088], [8.33, 1.814, 23.516], [8.376, 7.061, 21.557], [1.043, 0.116, 19.282], [4.47, 4.878, 19.524], [6.961, 1.812, 22.041], [1.864, 5.55, 19.897], [9.539, 6.181, 19.442], [2.2, 4.731, 15.173], [3.124, 0.062, 21.552], [5.846, 0.062, 21.749], [9.627, 0.061, 23.14], [0.595, 0.062, 21.745], [1.709, 5.314, 22.035], [3.89, 6.916, 19.601], [5.521, 1.811, 23.566], [6.962, 8.812, 22.038], [8.288, -0.232, 19.075], [5.848, 7.061, 21.748], [9.624, 3.561, 23.143], [8.33, 8.814, 23.514], [7.291, 7.116, 18.711], [3.121, 3.562, 21.554], [0.271, 5.312, 23.564], [9.684, 2.084, 17.385], [0.527, 4.28, 11.104], [0.142, 6.136, 14.362], [5.374, 8.532, 15.52], [4.345, 2.3, 19.249], [8.24, 0.729, 17.113], [6.805, 0.76, 14.526], [3.903, 2.018, 15.459], [7.236, 8.801, 19.996], [9.33, 7.086, 15.654], [8.174, 3.323, 18.321], [4.062, 3.635, 13.463], [3.067, 1.707, 13.51], [1.564, 9.089, 14.508], [7.767, 8.345, 14.966], [8.842, 0.861, 10.556], [9.742, 1.223, 19.295], [3.948, 7.482, 16.454], [10.436, 8.764, 15.444], [8.694, 5.035, 12.214], [0.956, 4.53, 16.8], [2.992, 0.627, 16.689], [2.886, 9.238, 16.159], [7.942, 5.751, 14.62]]}, "run_times": ["melt and quench of 2 cells with the learned potential PET-MAD, 64 runs (168 atoms): 2,771 to 4,837 s each on 4 vCPUs (AMD EPYC, Intel Xeon).", "r²SCAN relaxation, 128 runs (168 atoms): 106 to 725 s each on 16 vCPUs (AMD EPYC, Intel Xeon).", "HSE06 single point, 4 runs (168 atoms): 511 to 561 s each on 16 vCPUs (AMD EPYC)."]}